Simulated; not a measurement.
{"formula": "ScIrPt2", "space_group": "P4/mmm", "property": "Bader charges", "method": {"name": "r²SCAN, with Bader's analysis of the density", "program": "our DFT code", "known_error": "In our tests on over 100 crystals, our DFT code's and VASP's mean charges of an element differed by 0.01 e in the median, and by about 0.3 e at most, in perchlorates, where our DFT code's match a calculation with all the electrons."}, "notes": ["A Bader charge is not an oxidation state: in a salt it's usually smaller, and in an alloy it also counts how the atoms share the space.", "Our own script averages the atoms' charges, and gives any maximum of the density on a bond between two like atoms of a non-metal or metalloid to those atoms.", "Electrons between the atoms, as in an electride, count as an atom's unless the density has a maximum there.", "The values leave out spin–orbit coupling."], "values": {"mean_charges_e": {"Sc": 1.68, "Ir": -0.5, "Pt": -0.59}, "mean_basin_volumes_Å3": {"Sc": 8.9, "Ir": 17.7, "Pt": 17.6}}, "structure": {"cell": {"a": 3.93, "c": 4}, "sites": [["Sc", "1a", 0, 0, 0], ["Ir", "1c", 0.5, 0.5, 0], ["Pt", "2e", 0, 0.5, 0.5]], "relaxed_in": "r²SCAN", "starting_structure": "a calculated one from the Alexandria database"}, "ground_state": {"method": "r²SCAN", "program": "our DFT code", "energy_above_hull_meV_per_atom": 34, "magnetic_order": "none"}, "run_times": {"this_property": ["Our DFT code, r²SCAN single point with Bader charges (4 atoms, 3,380 k-points): 17 s on 4 vCPUs (AMD EPYC)."]}}